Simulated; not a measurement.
{"formula": "Sr2N", "space_group": "R-3m", "property": "surface energy and work function", "of": {"face": "(1 0 -1 10)", "termination": "Sr, with N at 0.56 Å beneath it as cut"}, "method": {"name": "r²SCAN+rVV10 on a slab", "program": "dft", "known_error": "In our r²SCAN tests, work functions were 0.2 eV too low on average and up to 0.7 (37 faces of 16 crystals), and five elements' mean surface energies within 21% of measurement; compounds' are untested."}, "notes": ["The surface stress is rough: in our test on one face of a metal, it went from 0.8 to 1.9 N/m with the mesh and the thickness.", "Layers, chains or molecules can stay where the learned potential left them, with forces under the limit, so the outer atoms' moves are unsure.", "The cut breaks 4.0 Sr–N (2.59 Å) bonds per nm², for the two new faces together.", "The slab is bare and stoichiometric. A learned potential (PET-OMat) chose its cut and starting positions, from which r²SCAN+rVV10 relaxed it. A reconstruction may have been missed, and no other thickness was tried."], "structure": {"cell": {"a": 3.818, "c": 20.894}, "sites": [["Sr", "6c", 0, 0, 0.2681], ["N", "3a", 0, 0, 0]], "relaxed_in": "r²SCAN+rVV10", "starting_structure": "a calculated one from the Materials Project", "slab": {"atoms": 27, "thickness_A": 15.9, "surface_cell": {"a": 3.82, "b": 13.04, "gamma": 90.0}}}, "values": {"surface_energy_J_per_m2": 0.53, "work_function_eV": 2.64, "tensile_surface_stress_averaged_over_directions_N_per_m": 0.5, "outer_atoms_move_out_from_slab_middle_A": {"Sr": -0.11}}, "ground_state": {"method": "r²SCAN+rVV10", "program": "dft", "energy_above_hull_meV_per_atom": 0, "magnetic_order": "none"}, "run_times": {"this_property": ["The learned potential PET-OMat, first guess at the structure, which DFT may not use (3 atoms): 9 s on 4 vCPUs (AMD EPYC).", "The learned potential PET-OMat, screening and relaxations of candidate slabs, 3 runs (at most 112 atoms): from 37 s (1 face) to 75 s (13 faces) on 16 vCPUs, summing to 3.0 min.", "r²SCAN+rVV10 relaxation in a fixed cell (6 atoms, 100 k-points, cell with vacuum, 5 steps): 12 s on 4 vCPUs (AMD EPYC).", "r²SCAN+rVV10 relaxation in a fixed cell, 2 runs (30 k-points, cell with vacuum): 27 s (27 atoms, 6 steps) and 2.0 min (30 atoms, 13 steps) on 16 vCPUs (AMD EPYC).", "r²SCAN+rVV10 single point, 3 runs: from 13 s (6 atoms, 225 k-points, cell with vacuum) to 37 s (3 atoms, 2,400 k-points) on 4 vCPUs (AMD EPYC), summing to 75 s.", "r²SCAN+rVV10 single point, 3 runs: from 23 s (3 atoms, 2,775 k-points) to 54 s (30 atoms, 60 k-points, cell with vacuum) on 16 vCPUs (AMD EPYC), summing to 1.7 min.", "Together these used 2.0 vCPU-hours.", "These runs were for 3 cuts of its faces together."]}}